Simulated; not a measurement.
{"formula": "Cr3Ge0.25Ir0.75", "space_group": "Pm-3n", "property": "random alloy", "of": {"alloy": "Cr3Ge1-xIrx", "x": 0.75}, "method": {"name": "r²SCAN on a special quasirandom cell of 64 atoms, at 0 K and without the entropy of mixing", "program": "The DFT code, and icet 4.0 for the arrangement", "known_error": "We have no test on such alloys, and in our tests on eight alloys of two metals, the mixing energy missed the measured or fitted one by 17 meV per atom on average, and by 48 in Cu–Au."}, "notes": ["In our tests on metals, r²SCAN made strong magnets' moments 14% too large on average, and gave moments to many that have no magnetic order, which can also shift a mixing energy.", "The cell holds only 4 Ge atoms, so it is a rough stand-in for a random alloy.", "The distances are means over each shared site's 12 nearest atoms.", "r²SCAN puts the magnetic metals Cr, Fe and Co too low in energy beside many of their compounds, so one that has been made can seem unstable, most of all where that element is among its competing phases. In our tests, the formation energies of CoSb, Co₂P, Zr₂Co, HfCo₂, FeGe, FeSi and Cr₃Si lay about 0.1 to 0.2 eV per atom above measured ones, but those of Pt's alloys with Cr or Fe (CrPt₃, FePt, FePt₃ and Fe₃Pt) lay about as far below."], "values": {"mixing_energy_meV_per_atom": -13.7, "interaction_parameter_eV_per_shared_site": -0.293, "formation_energy_eV_per_atom": -0.033, "net_spin_moment_μB_per_atom": 0.0, "mean_sizes_of_spin_moments_in_atomic_spheres_μB": {"Cr": 2.25}, "density_g_per_cm3": 9.94, "volume_Å3_per_atom": 13.3, "volume_above_vegards_law_percent": 2.1, "mean_nearest_neighbour_distances_Å": {"Cr–Ge": 2.66, "Cr–Ir": 2.65}}, "structure": {"cell": {"a": 4.738}, "sites": [["Cr", "6c", 0.25, 0, 0.5], [{"Ge": 0.25, "Ir": 0.75}, "2a", 0, 0, 0]], "relaxed_in": "r²SCAN", "starting_structure": "one between the relaxed Cr3Ge and Cr3Ir, both begun in the structure of Cr3Ge, which is a calculated one from the Materials Project"}, "ground_state": {"method": "r²SCAN", "program": "dft", "energy_above_hull_meV_per_atom": 75}, "notes_on_the_results": {"notes": ["Among measured and predicted phases the hull is of Cr, CrIr (Pmma) and Ir4Ge5 (P-4c2), and lies 89 meV per atom below the end members in this structure, from which the mixing energy is taken.", "The mixing energy takes the end members on the cell's own k-points, and would be −13.7 meV per atom with them on their usual meshes. In our tests on small cells of metals, the k-points left errors of up to 4 meV per atom in the mixing energy.", "The cell's spins were started in the antiferromagnetic order that was found for Cr3Ir. No other start was tried, so a lower state may exist, and a real alloy's spins may be disordered. The mixing energy is taken from each end member's own lowest state, which for Cr3Ge is antiferromagnetic.", "The structure is the supercell's average, in Cr3Ge's symmetry, and the atoms lie up to 0.07 Å from its sites. A learned potential took the relaxation's first steps, and DFT finished it.", "The formation energy is relative to antiferromagnetic bcc Cr, diamond Ge and fcc Ir."]}, "run_times": {"this_property": ["r²SCAN single point, 24 runs: from 5 s (8 atoms, 432 k-points, light settings) to 38 s (8 atoms, 864 k-points, spin-polarised) on 4 vCPUs (AMD EPYC), summing to 6.1 min.", "r²SCAN single point, 8 runs (16 atoms, spin-polarised, light settings): from 8 s (6×6×6 k-mesh) to 16 s (250 k-points) on 16 vCPUs (AMD EPYC), summing to 85 s.", "r²SCAN relaxation, 2 runs (8 atoms, 500 k-points, 6 steps): 6 to 7 s each on 4 vCPUs (AMD EPYC).", "r²SCAN relaxation, 3 runs (spin-polarised): from 15 s (8 atoms, 500 k-points, 6 steps) to 31 s (16 atoms, 180 k-points, 8 steps) on 16 vCPUs (AMD EPYC), summing to 71 s.", "r²SCAN single point with band energies (8 atoms, 864 k-points, bands at 213 k-points, spin-polarised): 23 s on 16 vCPUs (AMD EPYC).", "The learned potential PET-OMat, first guess at the structure, which DFT may not use (8 atoms): 10 s on 4 vCPUs (AMD EPYC).", "r²SCAN single point, 33 runs (8 atoms): from 7 s (500 k-points, light settings) to 65 s (500 k-points, spin-polarised, light settings) on 4 vCPUs (Intel Xeon), summing to 14 min.", "r²SCAN single point, 11 runs (spin-polarised): from 8 s (8 atoms, 500 k-points, light settings) to 8.6 min (64 atoms, 150 k-points) on 16 vCPUs (AMD EPYC), summing to 12 min.", "r²SCAN relaxation, 8 runs (spin-polarised): from 8 s (8 atoms, 500 k-points, 5 steps) to 11 min (64 atoms, 4×4×4 k-mesh, 7 steps) on 16 vCPUs (AMD EPYC), summing to 14 min.", "r²SCAN single point with band energies (8 atoms, 864 k-points, bands at 213 k-points, spin-polarised): 25 s on 16 vCPUs (AMD EPYC).", "The learned potential PET-OMat, relaxations of the shaken end members, with the choice of their supercell (64 atoms): 24 s on 4 vCPUs (AMD EPYC).", "icet and the learned potential PET-OMat, search for a special quasirandom structure, and its relaxation to start DFT from (64 atoms): 19 s on 4 vCPUs (AMD EPYC).", "Together these used 9.1 vCPU-hours.", "Its runs, timed or not, include those on its pure end members."]}}